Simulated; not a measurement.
{"formula": "Bi2Se3", "space_group": "R-3m", "property": "effective masses", "method": {"name": "HSE06 with spin–orbit coupling and without phonons, as the bare bands' conductivity masses, averaged over each edge's carriers at 300 K", "program": "dft"}, "notes": ["The remaining notes are on the crystal's structure and ground state.", "Without spin–orbit coupling, the gap in r²SCAN+rVV10 of a compound of Pb, Bi or Po can be far wider than the real one, as it is in PbTe and Bi₂Te₃.", "With spin–orbit coupling a gap in r²SCAN+rVV10 is usually too narrow, so it needn't be nearer the real one than the gap without."], "caution": "Some of these results are doubtful; see the notes after them.", "structure": {"cell": {"a": 4.144, "c": 29.347}, "sites": [["Bi", "6c", 0, 0, 0.3992], ["Se", "3a", 0, 0, 0], ["Se", "6c", 0, 0, 0.2145]], "relaxed_in": "r²SCAN+rVV10", "starting_structure": "a measured one from the Crystallography Open Database"}, "values": {"electron_mass_mₑ": 0.092, "electron_mass_in_the_lightest_direction_mₑ": 0.069, "electron_mass_in_the_heaviest_direction_mₑ": 0.27, "electron_density_of_states_mass_mₑ": 0.083, "effective_density_of_conduction_states_at_300_K_per_cm3": 6e+17, "hole_mass_mₑ": 0.18, "hole_mass_in_the_lightest_direction_mₑ": 0.15, "hole_mass_in_the_heaviest_direction_mₑ": 0.33, "hole_density_of_states_mass_mₑ": 0.13, "effective_density_of_valence_states_at_300_K_per_cm3": 1.1e+18}, "measured": ["The measured electron mass is 0.124 mₑ, a cyclotron mass in the basal plane, at low temperatures, by Shubnikov–de Haas oscillations, on single crystals (Paulino and Avila, arXiv:2306.00827, 2023).", "Measured: electron mass 0.155 m_e.", "Measured: electron mass 0.16 m_e (density-of-states, from transport, extrapolated to band edge).", "Measured: electron mass 0.15 m_e (trigonal, density-of-states).", "Measured: hole mass 0.25 m_e (cyclotron mass, B perpendicular to c).", "Measured: hole mass 0.125 m_e.", "Measured: hole mass 0.12 m_e."], "ground_state": {"method": "r²SCAN+rVV10", "program": "dft", "energy_above_hull_meV_per_atom": 0, "magnetic_order": "none"}, "notes_on_the_results": {"notes": ["Electrons at 300 K, from the DFT code's levels in HSE06, with spin–orbit coupling. The sums are on a k-mesh of 240,000 points, which is filled where there are carriers. HSE06's levels were found at 116 distinct points, and give a gap of 0.09 eV. The electrons lie in one valley at Γ.", "Over all their valleys, the conductivity mass is 0.069 mₑ in the ab plane and 0.27 along c, with a harmonic mean of 0.092. The density-of-states mass is 0.083 mₑ, and so the complexity factor is 0.8, which is that mass over the conductivity mass's harmonic mean in all three directions, both unrounded, to the power 3/2. Among the calculated states within 0.1 eV of the edge, the next band lies at least 1.47 eV higher at the same wavevector.", "The least direct gap is only 0.09 eV. Light masses often go nearly as that gap, and then share HSE06's error in it. Their mean at 300 K can be well above the mass at the edge itself.", "Holes at 300 K, from the DFT code's levels in HSE06, with spin–orbit coupling. The sums are on a k-mesh of 138,624 points, which is filled where there are carriers. HSE06's levels were found at 200 distinct points, and give a gap of 0.09 eV. The holes lie in one valley at Γ.", "Over all their valleys, the conductivity mass is 0.15 mₑ in the ab plane and 0.33 along c, with a harmonic mean of 0.18. The density-of-states mass is 0.13 mₑ, and so the complexity factor is 0.6, which is that mass over the conductivity mass's harmonic mean in all three directions, both unrounded, to the power 3/2. Among the calculated states within 0.1 eV of the edge, the next band lies at least 1.10 eV lower at the same wavevector."], "on_the_method": {"known_error": "We have no test on so narrow a gap, and in our tests on 15 crystals without moments and with gaps over 1 eV, HSE06's electron masses were typically 10% from the measured ones, while holes' are less sure."}}, "run_times": {"this_property": ["HSE06 single point with band energies (5 atoms, 121 k-points, bands at 4 k-points): 2.9 min on 16 vCPUs (Intel Xeon).", "r²SCAN single point with band energies, 2 runs (5 atoms, 49 k-points, bands at 76 k-points): 11 s each on 4 vCPUs (AMD EPYC).", "r²SCAN+SOC single point with band energies, 2 runs (5 atoms, 49 k-points, bands at 76 k-points): 18 to 20 s each on 16 vCPUs (Intel Xeon).", "HSE06+SOC single point with band energies, 32 runs (5 atoms, 50 k-points): from 56 s (bands at 1 k-point) to 9.4 min (bands at 17 k-points) on 16 vCPUs, summing to 2.3 h.", "Together these used 38 vCPU-hours."]}}